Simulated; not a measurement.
{"film": "amorphous Ga₂O₃", "defect": "an oxygen vacancy", "method": "Plane-wave PAW DFT in VASP 6.6.1, with the potentials In_d, Ga_d_GW, Zn, O and H, at 450 eV, in a periodic amorphous cell of about 72 metal atoms, made self-consistent at the one k-point (¼, ¼, ¼). Each run begins with a rough one in PBEsol, which in a charged cell gives a BRMIX warning, as it starts from neutral atoms. Every run is a single point at a structure that r²SCAN relaxed in our DFT code, in a cell that a learned potential had quenched. A defect's structure is a minimum from a search about one site. It needn't be the lowest there, nor its charge the stable one. The cell has one defect for about 100 O, and a uniform background cancels any charge. Its O are matched to the perfect film's by the least movement, which also names any vacant site, and a distance from the defect is from the nearest of that site and its H. r²SCAN and LAK are meta-GGAs, and HSE06 is a screened hybrid. A quadrupole coupling, as NMR sees it, is C_Q = eQV_zz/h, where V_zz is the largest principal value in size of the electric field gradient at the nucleus, with the atoms at rest and no spin. η is that tensor's asymmetry, from 0 to 1, and near 1 the sign of C_Q means little. Q is 2.85783 for ²H, −25.58 for ¹⁷O, 772 for ¹¹⁵In, 107 for ⁷¹Ga and 122 for ⁶⁷Zn, in mb (Pyykkö, Mol. Phys. 116, 1328, 2018), the last good to 8%. The cores are frozen, so their polarisation is left out. The atoms described are any H, any hydroxyl's O, the nearest metal to any H on metal and, where electrons are trapped, the nearby metal or pair of metals whose spheres gain most s electrons in r²SCAN. Beside an H, those must also match the metals that hold the electrons in our DFT code. If that leaves no O or no metal, the most changed one is added, which is that within 4 Å whose 1s level the defect moves most, up or down. In, Ga and Zn count as bonded to O within 2.65, 2.35 and 2.5 Å, and to H within 2.45, 2.2 and 2.25, and H to O within 1.3.", "film's_making": "The film is modelled by 8 cubic, periodic and stoichiometric cells of 180 atoms, with no surface and no hydrogen of their own. A learned potential cooled each from a melt, at 10 K/ps from 1,900 to 700 K, at no pressure. r²SCAN relaxed the cells to zero pressure, though a cube keeps a shear stress of about 1 GPa, and aged them: it put a vacancy (neutral, and +2) or a proton at each O, or a hydride beside each metal atom, relaxed, undid that and relaxed again, and kept any form that was over 0.04 eV lower with no O–O or metal–metal bond. A wider search can still find lower ones. A sputtered or ALD film isn't made so, and its structure may differ.", "known_errors": "Against PySCF's r²SCAN with all electrons in 11 small molecules, the gradients at In, Ga and Zn were on average 10 to 12% too small with the usual potentials, and 2 to 4% with semicore ones, which free the next s and p shells. With either they were about 4% too small at O, and 3% too large at H. In four cells of amorphous InGaZnO₄, semicore potentials raised In's by 10%, Ga's by 9% and Zn's by 4%. No value here is corrected for that. In five defects' cells with the usual potentials, a cutoff of 600 eV or four k-points moved an element's in r²SCAN by under 1% on average. No larger cell was tried, and no second code has repeated a film.", "lab_check": "Against seven measured couplings of Zn, Ga and O in crystalline oxides and hydroxides, r²SCAN's median miss was 20%, which misses our bar of 15%, LAK's 20% and HSE06's 18%. r²SCAN's were 20 to 26% too small at three Ga, 43% at the one Zn, and up to 17% too large at three O. With semicore potentials, which we tried afterwards, its median miss was 18%. We found none at In or H, or in a film.", "series": "Quadrupole couplings: oxygen vacancies in amorphous Ga₂O₃", "cell": {"name": "cell 7, site 179", "atoms_with_no_defect": "Ga72 O108", "side_Å": 12.8, "film's_density_g/cm³": 5.26}, "charge": "+2", "metals_about_the_vacant_site_in_the_perfect_film": "Ga3", "atoms_within_4_Å_of_the_defect_or_described_below,_by_their_numbers_in_this_cell,_xyz_in_Å": "the vacant site: 0.00 0.00 0.00; Ga 52: 1.32 -0.61 0.91; O 127: 1.06 -1.18 -0.88; O 78: 0.25 0.55 1.99; Ga 38: -0.72 -1.34 -1.46; O 169: -2.08 -0.65 -0.47; Ga 8: -0.03 2.45 1.39; O 141: 0.68 -1.96 1.99; O 103: -0.79 2.76 -0.39; Ga 30: -0.99 -1.33 2.60; O 176: 1.54 2.75 0.46; O 96: 3.13 -0.23 0.99; O 137: -0.72 -0.83 -3.22; Ga 48: 2.47 -1.22 -2.25; Ga 53: -3.24 0.48 -1.40; O 87: -2.56 -0.31 2.48; O 118: -1.48 -3.03 -1.35; O 130: 3.15 0.44 -1.76; O 125: -1.94 -2.71 1.76; Ga 23: 0.79 3.49 -1.20; O 154: -3.40 1.71 0.30; O 102: -2.33 1.60 -2.61; O 113: -1.68 2.72 2.15; Ga 32: -2.98 1.45 2.16; O 128: 1.31 2.63 -2.72", "about_this_form": ["The perfect film here is a lower form of the cell, to which the search for this defect led.", "The film doesn't go back once this defect is undone, so its changes include a lasting rearrangement."], "nuclei": [{"nucleus": "¹⁷O of atom 78", "is": "the most changed O within 4 Å", "neighbours_(and_how_many_O_each_metal_has)": "Ga at 1.92 Å (4 O), Ga at 2.00 Å (4 O), Ga at 2.01 Å (5 O), Ga at 2.34 Å (5 O)", "from_the_defect_Å": 2.07, "in_the_perfect_film": "Ga at 1.80 Å (4 O), Ga at 1.96 Å (5 O), Ga at 1.98 Å (5 O)", "moved_from_there_Å": 0.51, "in_the_perfect_film_in_r²SCAN": {"C_Q_MHz": 5.32, "η": 0.23}, "C_Q_MHz": {"r²SCAN": -4.22, "LAK": -4.12, "HSE06": -4.28}, "η": {"r²SCAN": 0.79, "LAK": 0.74, "HSE06": 0.83}}, {"nucleus": "⁷¹Ga of atom 52", "is": "the most changed metal within 4 Å", "neighbours": "O at 1.84, 1.85, 1.90 and 1.92 Å; nearest metal Ga at 2.95 Å", "from_the_defect_Å": 1.72, "in_the_perfect_film": "O at 1.84, 1.86, 1.88 and 1.88 Å; nearest metal Ga at 2.84 Å", "moved_from_there_Å": 0.54, "in_the_perfect_film_in_r²SCAN": {"C_Q_MHz": 13.7, "η": 0.58}, "C_Q_MHz": {"r²SCAN": 17.5, "LAK": 17.4, "HSE06": 17.9}, "η": {"r²SCAN": 0.71, "LAK": 0.71, "HSE06": 0.73}}], "other_atoms_within_4_Å": {"columns": "the atom (and its neighbours), its distance from the defect in Å, C_Q in MHz in the perfect film in r²SCAN, the same here in r²SCAN, LAK and HSE06, and η here in r²SCAN", "rows": ["O 127 (Ga3) 1.82 4.47 6.73 6.25 6.95 0.38", "Ga 38 (4 O, was 5 O) 2.10 10.3 -12.9 -12.9 -13.7 0.41", "O 169 (Ga3) 2.24 3.38 3.69 3.48 -3.80 0.99", "Ga 8 (5 O) 2.82 15.5 33.1 33.3 34.0 0.94", "O 141 (Ga3) 2.87 5.70 5.42 5.01 5.66 0.40", "O 103 (Ga3) 2.90 5.74 4.39 4.09 4.52 0.53", "Ga 30 (5 O) 3.08 17.8 22.9 23.1 23.6 0.19", "O 176 (Ga3) 3.19 5.06 2.85 2.61 2.99 0.42", "O 96 (Ga3) 3.29 6.23 6.49 6.03 6.73 0.14", "O 137 (Ga3) 3.40 4.57 5.39 5.09 5.53 0.30", "Ga 48 (4 O) 3.55 -23.6 18.2 18.1 18.9 0.78", "Ga 53 (5 O) 3.56 23.4 -21.3 -21.5 -22.1 0.65", "O 87 (Ga3) 3.58 4.96 5.89 5.56 6.06 0.47", "O 118 (Ga3) 3.63 5.01 5.48 5.19 5.65 0.17", "O 130 (Ga3) 3.63 6.27 6.39 5.99 6.58 0.21", "O 125 (Ga3) 3.76 5.18 5.13 4.78 5.33 0.81", "Ga 23 (5 O) 3.78 13.5 -19.1 -19.3 -19.6 0.76", "O 154 (Ga4, was Ga3) 3.82 5.31 3.50 3.33 3.62 0.75", "O 102 (Ga3) 3.85 4.78 5.36 5.08 5.50 0.39", "O 113 (Ga3) 3.85 6.08 5.39 5.13 5.52 0.50", "Ga 32 (4 O) 3.96 8.1 15.5 15.6 16.2 0.51", "O 128 (Ga3) 4.00 6.36 5.76 5.38 5.94 0.42"]}, "run_times": ["r²SCAN ground state, with core levels and field gradients, in VASP, 2 runs (179 to 180 atoms): 539 to 721 s each on 16 vCPUs (AMD EPYC, Intel Xeon).", "LAK ground state, with core levels and field gradients, in VASP (179 atoms): 641 s on 16 vCPUs (Intel Xeon).", "HSE06 ground state, with core levels and field gradients, in VASP (179 atoms): 3,490 s on 16 vCPUs (AMD EPYC)."]}